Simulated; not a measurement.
{"series": "infrared bands: dissociative adsorption, as the site changes (reaction: SiH₃CH₃(g) → SiH₃* + CH₃*; crystal: Si; face: (001)-2×1; cover of the other sites: H; site's atoms: Ge and Ge)", "what_changes": "the site", "about": "These values are gathered from the members' own records, and the series may have further members that aren't given here. A pair of members is compared in the methods that have both. The methods disagree on it if two put it in opposite orders, each by more than any stated margin, and it's otherwise too close to tell if one is within that margin. Signs are counted likewise. A percentage is null where the mean size is within the margin. Agreement between methods doesn't show that they're right.", "quantities": [{"quantity": "the harmonic wavenumber of the mean C–H stretch of CH₃ on A, after the step, in cm⁻¹", "methods_and_checks": ["Plane-wave PAW DFT on slabs in VASP 6.6.1, with each method's force constants at its own minimum, for the atoms around the named group alone. In the quantity's name, M stands for an added group's central atom, A for one of the face's own atoms other than C, N, O or a chalcogen, and Hal for a halogen. A mean is over r²SCAN+rVV10's modes of that motion, by our code's assignment, whatever their phase or intensity, so neither it nor a highest mode need be where a member's band peaks. The other methods' modes are matched to those. Anharmonicity, which these values lack, lowers a stretch of H by about 4%, or more if it's hydrogen-bonded. Against 31 measured bands of groups on semiconductors, r²SCAN+rVV10's wavenumbers (with anharmonicity for stretches of H, and otherwise harmonic) are a median 0.6% off, or 12 cm⁻¹, with 12 too high. 30 are within 6%, and the worst is 7% off. Of 23 differences of 20 cm⁻¹ or more between like bands, 23 have the right sign, and their median error is 30%. That passed our marks, which were a median of 2.5%, nine in ten within 6%, four signs in five, and differences to 50%."], "members": [{"member": "at neighbouring atoms of two dimers in one row (bare Ge and bare Ge)", "note": "Here it's the mean C–H stretch of CH₃ on Ge.", "r²SCAN+rVV10": 3097.0, "rev-vdW-DF2": 3008.0, "PBEsol": 3027.0}, {"member": "at the two atoms of one dimer (bare Ge and bare Ge)", "note": "Here it's the mean C–H stretch of CH₃ on Ge.", "r²SCAN+rVV10": 3095.0, "rev-vdW-DF2": 3004.0, "PBEsol": 3029.0}], "agreement": {"margin": 10.0, "all methods": {"on_each_member's_sign": {"agree": 2, "disagree": 0}, "on_each_pair's_order": {"agree": 0, "disagree": 0, "too_close_to_tell": 1}}, "rev-vdW-DF2 against r²SCAN+rVV10": {"on_each_member's_sign": {"agree": 2, "disagree": 0}, "on_each_pair's_order": {"agree": 0, "disagree": 0, "too_close_to_tell": 1}, "mean_difference": -90.0, "mean_absolute_difference_as_percent_of_the_mean_size": 2.9, "mean_absolute_difference_in_changes_between_members_as_percent_of_their_mean_size": null}, "PBEsol against r²SCAN+rVV10": {"on_each_member's_sign": {"agree": 2, "disagree": 0}, "on_each_pair's_order": {"agree": 0, "disagree": 0, "too_close_to_tell": 1}, "mean_difference": -68.0, "mean_absolute_difference_as_percent_of_the_mean_size": 2.2, "mean_absolute_difference_in_changes_between_members_as_percent_of_their_mean_size": null}}}, {"quantity": "the harmonic wavenumber of the mean M–H stretch of MH₃, after the step, in cm⁻¹", "methods_and_checks": ["Plane-wave PAW DFT on slabs in VASP 6.6.1, with each method's force constants at its own minimum, for the atoms around the named group alone. In the quantity's name, M stands for an added group's central atom, A for one of the face's own atoms other than C, N, O or a chalcogen, and Hal for a halogen. A mean is over r²SCAN+rVV10's modes of that motion, by our code's assignment, whatever their phase or intensity, so neither it nor a highest mode need be where a member's band peaks. The other methods' modes are matched to those. Anharmonicity, which these values lack, lowers a stretch of H by about 4%, or more if it's hydrogen-bonded. Against 31 measured bands of groups on semiconductors, r²SCAN+rVV10's wavenumbers (with anharmonicity for stretches of H, and otherwise harmonic) are a median 0.6% off, or 12 cm⁻¹, with 12 too high. 30 are within 6%, and the worst is 7% off. Of 23 differences of 20 cm⁻¹ or more between like bands, 23 have the right sign, and their median error is 30%. That passed our marks, which were a median of 2.5%, nine in ten within 6%, four signs in five, and differences to 50%."], "members": [{"member": "at neighbouring atoms of two dimers in one row (bare Ge and bare Ge)", "note": "Here it's the mean Si–H stretch of SiH₃ on Ge.", "r²SCAN+rVV10": 2208.0, "rev-vdW-DF2": 2139.0, "PBEsol": 2140.0}, {"member": "at the two atoms of one dimer (bare Ge and bare Ge)", "note": "Here it's the mean Si–H stretch of SiH₃ on Ge.", "r²SCAN+rVV10": 2209.0, "rev-vdW-DF2": 2139.0, "PBEsol": 2142.0}], "agreement": {"margin": 10.0, "all methods": {"on_each_member's_sign": {"agree": 2, "disagree": 0}, "on_each_pair's_order": {"agree": 0, "disagree": 0, "too_close_to_tell": 1}}, "rev-vdW-DF2 against r²SCAN+rVV10": {"on_each_member's_sign": {"agree": 2, "disagree": 0}, "on_each_pair's_order": {"agree": 0, "disagree": 0, "too_close_to_tell": 1}, "mean_difference": -69.5, "mean_absolute_difference_as_percent_of_the_mean_size": 3.1, "mean_absolute_difference_in_changes_between_members_as_percent_of_their_mean_size": null}, "PBEsol against r²SCAN+rVV10": {"on_each_member's_sign": {"agree": 2, "disagree": 0}, "on_each_pair's_order": {"agree": 0, "disagree": 0, "too_close_to_tell": 1}, "mean_difference": -67.5, "mean_absolute_difference_as_percent_of_the_mean_size": 3.1, "mean_absolute_difference_in_changes_between_members_as_percent_of_their_mean_size": null}}}, {"quantity": "the harmonic wavenumber of the mean umbrella of CH₃ on A, after the step, in cm⁻¹", "methods_and_checks": ["Plane-wave PAW DFT on slabs in VASP 6.6.1, with each method's force constants at its own minimum, for the atoms around the named group alone. In the quantity's name, M stands for an added group's central atom, A for one of the face's own atoms other than C, N, O or a chalcogen, and Hal for a halogen. A mean is over r²SCAN+rVV10's modes of that motion, by our code's assignment, whatever their phase or intensity, so neither it nor a highest mode need be where a member's band peaks. The other methods' modes are matched to those. Anharmonicity, which these values lack, lowers a stretch of H by about 4%, or more if it's hydrogen-bonded. Against 31 measured bands of groups on semiconductors, r²SCAN+rVV10's wavenumbers (with anharmonicity for stretches of H, and otherwise harmonic) are a median 0.6% off, or 12 cm⁻¹, with 12 too high. 30 are within 6%, and the worst is 7% off. Of 23 differences of 20 cm⁻¹ or more between like bands, 23 have the right sign, and their median error is 30%. That passed our marks, which were a median of 2.5%, nine in ten within 6%, four signs in five, and differences to 50%."], "members": [{"member": "at neighbouring atoms of two dimers in one row (bare Ge and bare Ge)", "note": "Here it's the mean umbrella of CH₃ on Ge.", "r²SCAN+rVV10": 1229.0, "rev-vdW-DF2": 1200.0, "PBEsol": 1179.0}, {"member": "at the two atoms of one dimer (bare Ge and bare Ge)", "note": "Here it's the mean umbrella of CH₃ on Ge.", "r²SCAN+rVV10": 1229.0, "rev-vdW-DF2": 1199.0, "PBEsol": 1178.0}], "agreement": {"margin": 10.0, "all methods": {"on_each_member's_sign": {"agree": 2, "disagree": 0}, "on_each_pair's_order": {"agree": 0, "disagree": 0, "too_close_to_tell": 1}}, "rev-vdW-DF2 against r²SCAN+rVV10": {"on_each_member's_sign": {"agree": 2, "disagree": 0}, "on_each_pair's_order": {"agree": 0, "disagree": 0, "too_close_to_tell": 1}, "mean_difference": -29.5, "mean_absolute_difference_as_percent_of_the_mean_size": 2.4, "mean_absolute_difference_in_changes_between_members_as_percent_of_their_mean_size": null}, "PBEsol against r²SCAN+rVV10": {"on_each_member's_sign": {"agree": 2, "disagree": 0}, "on_each_pair's_order": {"agree": 0, "disagree": 0, "too_close_to_tell": 1}, "mean_difference": -50.5, "mean_absolute_difference_as_percent_of_the_mean_size": 4.1, "mean_absolute_difference_in_changes_between_members_as_percent_of_their_mean_size": null}}}, {"quantity": "the harmonic wavenumber of the mean umbrella of MH₃, after the step, in cm⁻¹", "methods_and_checks": ["Plane-wave PAW DFT on slabs in VASP 6.6.1, with each method's force constants at its own minimum, for the atoms around the named group alone. In the quantity's name, M stands for an added group's central atom, A for one of the face's own atoms other than C, N, O or a chalcogen, and Hal for a halogen. A mean is over r²SCAN+rVV10's modes of that motion, by our code's assignment, whatever their phase or intensity, so neither it nor a highest mode need be where a member's band peaks. The other methods' modes are matched to those. Anharmonicity, which these values lack, lowers a stretch of H by about 4%, or more if it's hydrogen-bonded. Against 31 measured bands of groups on semiconductors, r²SCAN+rVV10's wavenumbers (with anharmonicity for stretches of H, and otherwise harmonic) are a median 0.6% off, or 12 cm⁻¹, with 12 too high. 30 are within 6%, and the worst is 7% off. Of 23 differences of 20 cm⁻¹ or more between like bands, 23 have the right sign, and their median error is 30%. That passed our marks, which were a median of 2.5%, nine in ten within 6%, four signs in five, and differences to 50%."], "members": [{"member": "at neighbouring atoms of two dimers in one row (bare Ge and bare Ge)", "note": "Here it's the mean umbrella of SiH₃ on Ge.", "r²SCAN+rVV10": 858.0, "rev-vdW-DF2": 827.0, "PBEsol": 803.0}, {"member": "at the two atoms of one dimer (bare Ge and bare Ge)", "note": "Here it's the mean umbrella of SiH₃ on Ge.", "r²SCAN+rVV10": 856.0, "rev-vdW-DF2": 825.0, "PBEsol": 801.0}], "agreement": {"margin": 10.0, "all methods": {"on_each_member's_sign": {"agree": 2, "disagree": 0}, "on_each_pair's_order": {"agree": 0, "disagree": 0, "too_close_to_tell": 1}}, "rev-vdW-DF2 against r²SCAN+rVV10": {"on_each_member's_sign": {"agree": 2, "disagree": 0}, "on_each_pair's_order": {"agree": 0, "disagree": 0, "too_close_to_tell": 1}, "mean_difference": -31.0, "mean_absolute_difference_as_percent_of_the_mean_size": 3.6, "mean_absolute_difference_in_changes_between_members_as_percent_of_their_mean_size": null}, "PBEsol against r²SCAN+rVV10": {"on_each_member's_sign": {"agree": 2, "disagree": 0}, "on_each_pair's_order": {"agree": 0, "disagree": 0, "too_close_to_tell": 1}, "mean_difference": -55.0, "mean_absolute_difference_as_percent_of_the_mean_size": 6.4, "mean_absolute_difference_in_changes_between_members_as_percent_of_their_mean_size": null}}}, {"quantity": "the harmonic wavenumber of the highest heavy-atom stretch of CH₃ on A, after the step, in cm⁻¹", "methods_and_checks": ["Plane-wave PAW DFT on slabs in VASP 6.6.1, with each method's force constants at its own minimum, for the atoms around the named group alone. In the quantity's name, M stands for an added group's central atom, A for one of the face's own atoms other than C, N, O or a chalcogen, and Hal for a halogen. A mean is over r²SCAN+rVV10's modes of that motion, by our code's assignment, whatever their phase or intensity, so neither it nor a highest mode need be where a member's band peaks. The other methods' modes are matched to those. Anharmonicity, which these values lack, lowers a stretch of H by about 4%, or more if it's hydrogen-bonded. Against 31 measured bands of groups on semiconductors, r²SCAN+rVV10's wavenumbers (with anharmonicity for stretches of H, and otherwise harmonic) are a median 0.6% off, or 12 cm⁻¹, with 12 too high. 30 are within 6%, and the worst is 7% off. Of 23 differences of 20 cm⁻¹ or more between like bands, 23 have the right sign, and their median error is 30%. That passed our marks, which were a median of 2.5%, nine in ten within 6%, four signs in five, and differences to 50%."], "members": [{"member": "at neighbouring atoms of two dimers in one row (bare Ge and bare Ge)", "note": "Here it's the highest heavy-atom stretch of CH₃ on Ge.", "r²SCAN+rVV10": 566.0, "rev-vdW-DF2": 546.0, "PBEsol": 562.0}, {"member": "at the two atoms of one dimer (bare Ge and bare Ge)", "note": "Here it's the highest heavy-atom stretch of CH₃ on Ge.", "r²SCAN+rVV10": 568.0, "rev-vdW-DF2": 546.0, "PBEsol": 562.0}], "agreement": {"margin": 10.0, "all methods": {"on_each_member's_sign": {"agree": 2, "disagree": 0}, "on_each_pair's_order": {"agree": 0, "disagree": 0, "too_close_to_tell": 1}}, "rev-vdW-DF2 against r²SCAN+rVV10": {"on_each_member's_sign": {"agree": 2, "disagree": 0}, "on_each_pair's_order": {"agree": 0, "disagree": 0, "too_close_to_tell": 1}, "mean_difference": -21.0, "mean_absolute_difference_as_percent_of_the_mean_size": 3.7, "mean_absolute_difference_in_changes_between_members_as_percent_of_their_mean_size": null}, "PBEsol against r²SCAN+rVV10": {"on_each_member's_sign": {"agree": 2, "disagree": 0}, "on_each_pair's_order": {"agree": 0, "disagree": 0, "too_close_to_tell": 1}, "mean_difference": -5.0, "mean_absolute_difference_as_percent_of_the_mean_size": 0.9, "mean_absolute_difference_in_changes_between_members_as_percent_of_their_mean_size": null}}}, {"quantity": "the harmonic wavenumber of the highest heavy-atom stretch of MH₃, after the step, in cm⁻¹", "methods_and_checks": ["Plane-wave PAW DFT on slabs in VASP 6.6.1, with each method's force constants at its own minimum, for the atoms around the named group alone. In the quantity's name, M stands for an added group's central atom, A for one of the face's own atoms other than C, N, O or a chalcogen, and Hal for a halogen. A mean is over r²SCAN+rVV10's modes of that motion, by our code's assignment, whatever their phase or intensity, so neither it nor a highest mode need be where a member's band peaks. The other methods' modes are matched to those. Anharmonicity, which these values lack, lowers a stretch of H by about 4%, or more if it's hydrogen-bonded. Against 31 measured bands of groups on semiconductors, r²SCAN+rVV10's wavenumbers (with anharmonicity for stretches of H, and otherwise harmonic) are a median 0.6% off, or 12 cm⁻¹, with 12 too high. 30 are within 6%, and the worst is 7% off. Of 23 differences of 20 cm⁻¹ or more between like bands, 23 have the right sign, and their median error is 30%. That passed our marks, which were a median of 2.5%, nine in ten within 6%, four signs in five, and differences to 50%."], "members": [{"member": "at neighbouring atoms of two dimers in one row (bare Ge and bare Ge)", "note": "Here it's the highest heavy-atom stretch of SiH₃ on Ge.", "r²SCAN+rVV10": 350.0, "rev-vdW-DF2": 336.0, "PBEsol": 341.0}, {"member": "at the two atoms of one dimer (bare Ge and bare Ge)", "note": "Here it's the highest heavy-atom stretch of SiH₃ on Ge.", "r²SCAN+rVV10": 352.0, "rev-vdW-DF2": 337.0, "PBEsol": 342.0}], "agreement": {"margin": 10.0, "all methods": {"on_each_member's_sign": {"agree": 2, "disagree": 0}, "on_each_pair's_order": {"agree": 0, "disagree": 0, "too_close_to_tell": 1}}, "rev-vdW-DF2 against r²SCAN+rVV10": {"on_each_member's_sign": {"agree": 2, "disagree": 0}, "on_each_pair's_order": {"agree": 0, "disagree": 0, "too_close_to_tell": 1}, "mean_difference": -14.5, "mean_absolute_difference_as_percent_of_the_mean_size": 4.1, "mean_absolute_difference_in_changes_between_members_as_percent_of_their_mean_size": null}, "PBEsol against r²SCAN+rVV10": {"on_each_member's_sign": {"agree": 2, "disagree": 0}, "on_each_pair's_order": {"agree": 0, "disagree": 0, "too_close_to_tell": 1}, "mean_difference": -9.5, "mean_absolute_difference_as_percent_of_the_mean_size": 2.7, "mean_absolute_difference_in_changes_between_members_as_percent_of_their_mean_size": null}}}]}